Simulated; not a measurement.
{"formula": "ZrTa4Ir5", "space_group": "P4/mmm", "property": "relaxed structure and formation energy", "method": {"name": "r²SCAN", "program": "dft", "known_error": "On alloys and other crystals with few anions or none in our tests, it missed measured formation enthalpies by 0.05 eV per atom and volumes by 1.5% on average. Its competing phases and elements may have used any of our builds. Put on one zero, their energies agreed within 0.13 meV per atom in nine of ten, but about one magnetic run in fifty ended in another state."}, "notes": ["A learned potential took the relaxation's first steps, and DFT finished it. No distortion of lower symmetry was looked for, except any that an order of spins or orbitals brings, so the crystal may be unstable against one.", "The values with spin–orbit coupling rest on a further run, with no atom moved. All the others leave it out.", "The hull is built from a list of measured and predicted phases of these elements, in the same method. Most of those were relaxed by a learned potential and then loosely by DFT, which in a few left the potential's cell as it was.", "In our tests the cohesive energies of 22 transition metals missed by 0.4 eV per atom on average, and a compound carries its elements' errors in proportion.", "The states at the Fermi level are averaged over about 0.1 eV.", "A label such as Ta1 counts that element's sites, in the structure's order.", "The formation energy is relative to ω-Zr (lower in r²SCAN than its usual form), bcc Ta and fcc Ir.", "Our list of phases has no other structure of this formula, so none was compared."], "values": {"formation_energy_eV_per_atom": -0.666, "energy_above_hull_meV_per_atom": 56, "cohesive_energy_eV_per_atom": 7.98, "band_gap_eV": 0.0, "states_at_fermi_level_per_eV_per_atom": 0.77, "unenhanced_sommerfeld_coefficient_mJ_per_K2_per_mol_of_atoms": 1.81, "density_g_per_cm3": 18.25, "volume_Å3_per_atom": 16.16, "magnetic_order": "none", "formation_energy_with_spin_orbit_eV_per_atom": -0.668, "band_gap_with_spin_orbit_eV": 0.0, "states_at_fermi_level_with_spin_orbit_per_eV_per_atom": 0.8, "dimensions_of_bonding": 3, "is_polar": false, "nearest_neighbours_Å": {"Ta–Ir": 2.74, "Zr–Ir": 2.9}, "neighbours": {"Zr": "8 Ir at 2.90 Å and 4 Zr at 2.91 Å [cuboctahedron]", "Ta1": "8 Ir (4 at 2.74 and 4 at 2.80 Å) and 4 Ta at 2.91 Å [cuboctahedron]", "Ta2": "8 Ir (4 at 2.80 and 4 at 2.81 Å) and 4 Ta at 2.91 Å [cuboctahedron]", "Ir1": "8 Ta at 2.80 Å and 4 Ir at 2.91 Å [cuboctahedron]", "Ir2": "4 Ta at 2.74 Å, 4 Zr at 2.90 Å and 4 Ir at 2.91 Å [cuboctahedron]", "Ir3": "8 Ta (4 at 2.80 and 4 at 2.81 Å) and 4 Ir at 2.91 Å [cuboctahedron]"}, "shortest_distances_of_other_pairs_Å": {"Zr–Ta": 3.86}, "lowest_mixture_of_other_formulas": [{"formula": "TaIr", "space_group": "Cmcm", "share_of_atoms": 0.7, "formation_energy_eV_per_atom": -0.652, "structure_is_by_analogy": true}, {"formula": "Zr2TaIr3", "space_group": "Immm", "share_of_atoms": 0.3, "formation_energy_eV_per_atom": -0.884, "structure_is_by_analogy": true}], "energy_above_that_mixture_meV_per_atom": 56}, "structure": {"cell": {"a": 2.906, "c": 19.143}, "sites": [["Zr", "1a", 0, 0, 0], ["Ta", "2g", 0, 0, 0.2016], ["Ta", "2g", 0, 0, 0.4007], ["Ir", "1d", 0.5, 0.5, 0.5], ["Ir", "2h", 0.5, 0.5, 0.1068], ["Ir", "2h", 0.5, 0.5, 0.3006]], "relaxed_in": "r²SCAN", "before_relaxation": {"source": "a calculated one from the Alexandria database", "space_group": "P4/mmm", "cell": {"a": 2.926, "c": 19.202}, "sites": [["Zr", "1a", 0, 0, 0], ["Ta", "2g", 0, 0, 0.2022], ["Ta", "2g", 0, 0, 0.4008], ["Ir", "1d", 0.5, 0.5, 0.5], ["Ir", "2h", 0.5, 0.5, 0.1067], ["Ir", "2h", 0.5, 0.5, 0.3011]]}}, "notes_on_the_results": {"notes": ["The TaIr in the mixture lies 11 meV per atom below a measured form, which is in space group Pmma (COD 1523600).", "No lower state came from starting with parallel or opposed spins. The first, coarse run had moments, which died in the relaxation."]}, "run_times": {"relaxation_and_ground_state": ["The learned potential PET-MAD, first guess at the structure, which DFT may not use (10 atoms): 9 s on 4 vCPUs (AMD EPYC).", "r²SCAN single point, 18 runs: from 13 s (10 atoms, 196 k-points, light settings) to 45 s (20 atoms, 98 k-points, spin-polarised, light settings) on 4 vCPUs (Intel Xeon), summing to 8.3 min.", "r²SCAN single point, 3 runs (20 atoms, spin-polarised, light settings): from 11 s (121 k-points) to 31 s (98 k-points) on 16 vCPUs (Intel Xeon), summing to 63 s.", "r²SCAN relaxation, 3 runs (10 atoms): from 12 s (576 k-points, 4 steps) to 22 s (242 k-points, spin-polarised, 5 steps) on 16 vCPUs (Intel Xeon), summing to 56 s.", "r²SCAN single point with band energies (10 atoms, 256 k-points, bands at 155 k-points): 12 s on 16 vCPUs (Intel Xeon).", "r²SCAN single point with density of states (10 atoms, 100 k-points, 800-point k-mesh for the density of states): 40 s on 4 vCPUs (Intel Xeon).", "r²SCAN+SOC single point with density of states (10 atoms, 100 k-points, 800-point k-mesh for the density of states): 25 s on 16 vCPUs (Intel Xeon).", "Together these used 78 vCPU-minutes."]}}